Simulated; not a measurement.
{"film": "amorphous In–Ga–Zn oxide (In:Ga:Zn = 3:1:2)", "defect": "an oxygen vacancy", "method": "Plane-wave PAW DFT in VASP 6.6.1, with the potentials In_d, Ga_d_GW, Zn, O and H, at 450 eV, in a periodic amorphous cell of about 72 metal atoms, made self-consistent at the one k-point (¼, ¼, ¼). Each run begins with a rough one in PBEsol, which in a charged cell gives a BRMIX warning, as it starts from neutral atoms. Every run is a single point at a structure that r²SCAN relaxed in our DFT code, in a cell that a learned potential had quenched. A defect's structure is a minimum from a search about one site. It needn't be the lowest there, nor its charge the stable one. The cell has one defect for about 100 O, and a uniform background cancels any charge. Its O are matched to the perfect film's by the least movement, which also names any vacant site, and a distance from the defect is from the nearest of that site and its H. r²SCAN and LAK are meta-GGAs, and HSE06 is a screened hybrid. A hyperfine coupling, as ESR or ENDOR sees it, is between the cell's one unpaired electron and a nucleus, with the atoms at rest, scalar relativity and no spin–orbit coupling. It has an isotropic (Fermi contact) part and a dipolar one, and its principal values include both. The core's polarisation is included for O, and left out for the metals. The nuclear g-factors are 5.586 for ¹H, −0.758 for ¹⁷O, 1.231 for ¹¹⁵In, 1.344 for ⁶⁹Ga and 0.350 for ⁶⁷Zn, from PySCF's table. An atom's spin is that within its own sphere, so the atoms' spins add up to less than one, and H's small sphere holds only about 37% of a neutral H atom's. The spread is the share of the atoms over which the spin lies, by the participation ratio of their spins' sizes. The pattern's standard deviation is that in field of all the ESR lines together, resolved splittings included, from the couplings of all the cell's In, Ga and H, taken as those isotopes, over all directions, at a g of 2 and in a much greater field. It isn't one line's width, and where one nucleus gives most of it, ESR may see separate lines. In, Ga and Zn count as bonded to O within 2.65, 2.35 and 2.5 Å, and to H within 2.45, 2.2 and 2.25, and H to O within 1.3.", "film's_making": "The film is modelled by 7 cubic, periodic and stoichiometric cells of 168 atoms, with no surface and no hydrogen of their own. A learned potential cooled each from a melt, at 10 K/ps from 1,900 to 700 K, at no pressure. 1 more of this film's cells was dropped for beginning to crystallise. r²SCAN relaxed the cells to zero pressure, though a cube keeps a shear stress of about 1 GPa, and aged them: it put a vacancy (neutral, and +2) or a proton at each O, or a hydride beside each metal atom, relaxed, undid that and relaxed again, and kept any form that was over 0.04 eV lower with no O–O or metal–metal bond. A wider search can still find lower ones. A sputtered or ALD film isn't made so, and its structure may differ.", "known_errors": "Such a form is almost never the stable one, and many sites have none. Of about 2,100, 99% lay over the mean of the two neighbouring charges in HSE06, and a neutral H atom by 1.7 to 3.2 eV. In eight small radicals in r²SCAN, each element's largest principal values were on average within 3% of those of PySCF with all electrons. In another, whose spin lies in a p orbital of O, r²SCAN's isotropic part there was 50% too large, and HSE06's 4%. At a Zn with spin in its d shell, the core's term that is left out can exceed the isotropic coupling. In six defects' cells in r²SCAN, four k-points moved the largest isotropic coupling by at most 3%, though in three the gap closed, so a larger cell, which wasn't tried, might not hold the electron so. LAK's and HSE06's values are at r²SCAN's structure, and would differ at their own. No second code has repeated a film.", "lab_check": "Against the largest principal values at ten nuclei, of interstitial Zn in ZnSe, H in CaF₂, muonium in MgO and the radicals ZnH, GaO and InO, HSE06's median miss was 5%, with eight within 30%, which passes our bars of 15% and three quarters. r²SCAN's was 5%, and LAK's 6%. But the only Ga and In among them, in GaO and InO, were 46 and 68% too small in HSE06, 30 and 44% in r²SCAN, and 10 and 12% in LAK. We found no measured coupling of a vacancy, or in a film.", "series": "Hyperfine couplings: oxygen vacancies in amorphous In–Ga–Zn oxide (In:Ga:Zn = 3:1:2)", "cell": {"name": "cell 6, site 148", "atoms_with_no_defect": "In36 Ga12 Zn24 O96", "side_Å": 12.86, "film's_density_g/cm³": 6.19}, "charge": "+1", "metals_about_the_vacant_site_in_the_perfect_film": "InZn2", "atoms_within_4_Å_of_the_defect_or_described_below,_by_their_numbers_in_this_cell,_xyz_in_Å": "the vacant site: 0.00 0.00 0.00; In 10: 1.39 -1.43 0.06; Zn 71: -0.77 0.08 1.94; Zn 58: -1.78 -0.12 -1.25; O 83: -1.75 1.74 -1.52; O 108: -1.37 1.90 1.91; O 100: 3.09 0.02 0.36; O 72: -3.15 -0.07 0.11; O 125: 0.87 -2.36 1.95; O 141: 2.02 1.79 -1.71; O 139: 2.01 -1.24 -2.21; In 11: 0.08 2.57 -1.99; O 143: 1.99 2.13 1.48; O 73: -1.92 -1.41 2.31; O 135: 0.44 -3.13 -1.02; O 158: 0.68 0.05 3.32; O 82: -1.89 -1.62 -2.33; Ga 37: 2.92 1.84 -0.11; Zn 50: -0.84 -3.03 1.61; O 101: 0.30 0.76 -3.48; Zn 67: -3.02 1.92 0.59; Ga 40: 2.05 0.43 -3.01; In 14: 0.13 -2.44 -2.97; In 25: 0.33 3.32 1.92; O 75: -0.15 3.85 -0.28; In 12: 2.73 0.57 2.71; In 27: -2.89 -1.41 4.23", "electrons": "one more than O²⁻, OH⁻, H⁻ and H₂ need", "spin's_spread": {"r²SCAN": 0.054, "LAK": 0.052, "HSE06": 0.043}, "atom_with_the_most_spin_in_its_sphere": {"r²SCAN": "In 10", "LAK": "In 10", "HSE06": "In 10"}, "nuclei,_which_are_any_H_and_the_atoms_with_the_most_spin_or_contact_density": [{"nucleus": "¹¹⁵In of atom 10", "neighbours": "O at 2.13, 2.16, 2.22, 2.26 and 2.36 Å; nearest metal Zn at 3.09 Å", "from_the_defect_Å": 2.0, "in_the_perfect_film": "O at 2.05, 2.12, 2.18, 2.23, 2.27 and 2.35 Å; nearest metal Zn at 3.07 Å", "moved_from_there_Å": 0.06, "spin_in_s,_p_and_d": {"r²SCAN": "0.090 0.062 0.006", "LAK": "0.096 0.068 0.004", "HSE06": "0.104 0.063 0.008"}, "isotropic_coupling_MHz": {"r²SCAN": 2747, "LAK": 2678, "HSE06": 2923}, "principal_values_MHz": {"r²SCAN": [2676, 2679, 2884], "LAK": [2602, 2605, 2825], "HSE06": [2847, 2851, 3072]}}, {"nucleus": "¹⁷O of atom 125", "neighbours_(and_how_many_O_each_metal_has)": "Ga at 1.86 Å (4 O), Zn at 1.87 Å (4 O), In at 2.16 Å (5 O)", "from_the_defect_Å": 3.18, "in_the_perfect_film": "Ga at 1.86 Å (4 O), Zn at 1.86 Å (4 O), In at 2.18 Å (6 O)", "moved_from_there_Å": 0.01, "spin_in_s,_p_and_d": {"r²SCAN": "0.005 0.075 0.000", "LAK": "0.005 0.075 0.000", "HSE06": "0.006 0.076 0.000"}, "isotropic_coupling_MHz": {"r²SCAN": -43.5, "LAK": -46.1, "HSE06": -45.2}, "principal_values_MHz": {"r²SCAN": [-28.8, -28.9, -72.9], "LAK": [-32.3, -32.5, -73.6], "HSE06": [-30.0, -30.0, -75.5]}}, {"nucleus": "⁶⁷Zn of atom 71", "neighbours": "O at 1.92, 1.92 and 2.00 Å; nearest metal Ga at 2.88 Å", "from_the_defect_Å": 2.09, "in_the_perfect_film": "O at 1.94, 1.96, 1.98 and 2.06 Å; nearest metal Ga at 2.94 Å", "moved_from_there_Å": 0.16, "spin_in_s,_p_and_d": {"r²SCAN": "0.014 0.023 0.009", "LAK": "0.013 0.023 0.011", "HSE06": "0.015 0.023 0.007"}, "isotropic_coupling_MHz": {"r²SCAN": 64.0, "LAK": 54.7, "HSE06": 64.2}, "principal_values_MHz": {"r²SCAN": [58.3, 59.6, 74.0], "LAK": [48.3, 49.7, 66.1], "HSE06": [58.7, 59.8, 74.1]}}, {"nucleus": "¹⁷O of atom 135", "neighbours_(and_how_many_O_each_metal_has)": "Zn at 2.06 Å (4 O), In at 2.09 Å (6 O), In at 2.22 Å (5 O), In at 2.29 Å (7 O)", "from_the_defect_Å": 3.32, "in_the_perfect_film": "Zn at 2.05 Å (4 O), In at 2.09 Å (6 O), In at 2.23 Å (6 O), In at 2.28 Å (7 O)", "moved_from_there_Å": 0.04, "spin_in_s,_p_and_d": {"r²SCAN": "0.003 0.041 0.000", "LAK": "0.003 0.042 0.000", "HSE06": "0.004 0.039 0.000"}, "isotropic_coupling_MHz": {"r²SCAN": -28.4, "LAK": -29.1, "HSE06": -29.6}, "principal_values_MHz": {"r²SCAN": [-20.3, -20.5, -44.3], "LAK": [-21.3, -21.4, -44.6], "HSE06": [-21.6, -21.8, -45.2]}}, {"nucleus": "⁶⁷Zn of atom 58", "neighbours": "O at 1.85, 1.88 and 1.93 Å; nearest metal Ga at 2.78 Å", "from_the_defect_Å": 2.17, "in_the_perfect_film": "O at 1.90, 1.93, 1.97 and 1.99 Å; nearest metal Ga at 2.89 Å", "moved_from_there_Å": 0.25, "spin_in_s,_p_and_d": {"r²SCAN": "0.003 0.011 0.010", "LAK": "0.001 0.010 0.012", "HSE06": "0.004 0.012 0.008"}, "isotropic_coupling_MHz": {"r²SCAN": 12.2, "LAK": 3.3, "HSE06": 13.6}, "principal_values_MHz": {"r²SCAN": [8.0, 10.2, 18.4], "LAK": [1.1, -1.5, 10.4], "HSE06": [9.8, 11.5, 19.6]}}, {"nucleus": "¹¹⁵In of atom 27", "neighbours": "O at 2.16, 2.18, 2.19, 2.21, 2.29 and 2.36 Å; nearest metal In at 3.32 Å", "from_the_defect_Å": 5.32, "in_the_perfect_film": "O at 2.14, 2.18, 2.20, 2.21, 2.30 and 2.39 Å; nearest metal In at 3.32 Å", "moved_from_there_Å": 0.03, "spin_in_s,_p_and_d": {"r²SCAN": "0.002 0.000 0.000", "LAK": "0.001 0.000 0.000", "HSE06": "0.002 0.000 0.000"}, "isotropic_coupling_MHz": {"r²SCAN": 48.6, "LAK": 39.7, "HSE06": 43.5}, "principal_values_MHz": {"r²SCAN": [47.8, 48.1, 50.0], "LAK": [38.8, 39.1, 41.3], "HSE06": [42.7, 42.9, 44.9]}}], "ESR_pattern's_standard_deviation_mT": {"whole": {"r²SCAN": 282.2, "LAK": 275.0, "HSE06": 300.3}, "without_the_nucleus_that_adds_most": {"r²SCAN": 8.7, "LAK": 6.9, "HSE06": 7.6}}, "run_times": ["r²SCAN single point with spin, and hyperfine couplings, in VASP (167 atoms): 1,751 s on 16 vCPUs (Intel Xeon).", "LAK single point with spin, and hyperfine couplings, in VASP (167 atoms): 4,027 s on 16 vCPUs (AMD EPYC).", "HSE06 single point with spin, and hyperfine couplings, in VASP (167 atoms): 4,273 s on 32 vCPUs (AMD EPYC)."]}